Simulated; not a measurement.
{"formula": "La3Ni2O7", "space_group": "Cmcm", "property": "relaxed structure and formation energy", "method": {"name": "r²SCAN", "program": "dft", "known_error": "On oxides and halides in our tests, it missed measured formation enthalpies by 0.07 eV per atom and volumes by 1% on average. Its competing phases and elements may have used any of our builds. Put on one zero, their energies agreed within 0.13 meV per atom in nine of ten, but about one magnetic run in fifty ended in another state."}, "notes": ["The hull is built from a list of measured and predicted phases of these elements, in the same method. Most of those were relaxed by a learned potential and then loosely by DFT, which in a few left the potential's cell as it was.", "In our tests the cohesive energies of 22 transition metals missed by 0.4 eV per atom on average, and a compound carries its elements' errors in proportion.", "A label such as La1 counts that element's sites, in the structure's order.", "The formation energy is relative to double hcp La, ferromagnetic fcc Ni and O₂ molecules.", "Our list of phases has no other structure of this formula, so none was compared.", "r²SCAN can choose the wrong magnetic order, or give one to a crystal that really has none."], "caution": "Some of these results are doubtful; see the notes after them.", "values": {"formation_energy_eV_per_atom": -2.776, "energy_above_hull_meV_per_atom": 0, "cohesive_energy_eV_per_atom": 6.19, "band_gap_eV": 0.42, "gap_is_direct": false, "least_direct_gap_eV": 0.47, "density_g_per_cm3": 7.12, "volume_Å3_per_atom": 12.56, "magnetic_order": "antiferromagnetic", "kind_of_order_is_decided_in_this_method": true, "net_moment_μB_per_formula_unit": 0.0, "dimensions_of_bonding": 3, "is_polar": false, "nearest_neighbours_Å": {"Ni–O": 1.92, "La–O": 2.39}, "neighbours": {"La1": "12 O at 2.42 to 3.05 Å [LaO₁₂ cuboctahedron]", "La2": "9 O at 2.39 to 3.07 Å", "Ni": "6 O at 1.92 to 2.23 Å [NiO₆ octahedron, uneven bonds]", "O1": "2 Ni at 2.00 Å (162° apart) and 4 La (1 at 2.42, 2 at 2.71 and 1 at 3.05 Å)", "O2": "2 Ni at 1.94 Å (169° apart) and 4 La (2 at 2.62 and 2 at 2.67 Å)", "O3": "2 Ni at 1.92 Å (165° apart) and 4 La (2 at 2.45 and 2 at 2.93 Å)", "O4": "1 Ni at 2.23 Å and 5 La at 2.39 to 3.07 Å"}, "shortest_distances_of_other_pairs_Å": {"La–Ni": 3.19, "La–La": 3.69, "Ni–Ni": 3.81}, "lowest_mixture_of_other_formulas": [{"formula": "La4Ni3O10", "space_group": "Cmce", "share_of_atoms": 0.708, "formation_energy_eV_per_atom": -2.693, "structure_is_from": "the Materials Project"}, {"formula": "La2NiO4", "space_group": "Cmce", "share_of_atoms": 0.292, "formation_energy_eV_per_atom": -2.968, "structure_is_from": "the Materials Project"}], "energy_above_that_mixture_meV_per_atom": -3}, "measured": ["Measured at an unlisted temperature: a = 20.518 Å, b = 5.449 Å and c = 5.393 Å (Ling et al., Journal of Solid State Chemistry 152, 517, 2000; COD 1521521). The relaxed volume is the same. In the measured cell, the relaxed fractional coordinates put every atom within 0.09 Å of its measured place.", "The measured magnetic order is antiferromagnetic, a spin-density wave, by nuclear magnetic resonance, on a single crystal, at low temperature (Zhao et al., arXiv:2402.03952, 2024).", "The measured Néel temperature is about 150 K, the onset of a spin-density wave, by nuclear magnetic resonance, on a single crystal (Zhao et al., arXiv:2402.03952, 2024).", "The measured pressure of the first change of structure is 12.3 GPa, to the Fmmm structure, at room temperature, by synchrotron x-ray diffraction, on a polycrystal (Li et al., arXiv:2404.11369, 2024).", "A real order can be non-collinear, or repeat over a longer distance than any of the few arrangements that are calculated.", "Measured: volume 12.56 Å³/atom (diffraction)."], "structure": {"cell": {"a": 20.506, "b": 5.467, "c": 5.38}, "sites": [["La", "4c", 0, 0.2485, 0.25], ["La", "8g", 0.18, 0.2396, 0.25], ["Ni", "8g", 0.0962, 0.7466, 0.25], ["O", "4c", 0, 0.691, 0.25], ["O", "8e", 0.0871, 0, 0], ["O", "8e", 0.392, 0, 0], ["O", "8g", 0.2044, 0.7933, 0.25]], "relaxed_in": "r²SCAN", "before_relaxation": {"source": "a measured one from the Crystallography Open Database", "space_group": "Cmcm", "cell": {"a": 20.518, "b": 5.449, "c": 5.393}, "sites": [["La", "4c", 0, 0.2466, 0.25], ["La", "8g", 0.1811, 0.2401, 0.25], ["Ni", "8g", 0.0957, 0.7452, 0.25], ["O", "4c", 0, 0.7062, 0.25], ["O", "8e", 0.0884, 0, 0], ["O", "8e", 0.3956, 0, 0], ["O", "8g", 0.2038, 0.7811, 0.25]]}}, "notes_on_the_results": {"notes": ["DFT reaches this structure both by itself and after a learned potential has taken the relaxation's first steps. No distortion of lower symmetry was looked for, except any that an order of spins or orbitals brings, so the crystal may be unstable against one.", "In r²SCAN+U the crystal comes out ferromagnetic instead.", "Through its 12 O, La1 shares faces with 6 La and 8 Ni, and corners with 12 La. Through its 9 O, La2 shares faces with 5 La and 4 Ni, edges with 4 La, and corners with 8 La and 1 Ni. Through its 6 O, Ni shares faces with 8 La, and corners with 1 La and 5 Ni (Ni–O–Ni 162 to 169°).", "The relaxed crystal is itself among the listed phases, one from the Materials Project, and the Materials Project or the COD lists a sample in its space group.", "A distortion to a lower symmetry strains the crystal by up to 0.3% and shifts atoms by up to 0.04 Å, which is averaged out in the structure that is given. Before that averaging, half of Ni has 6 O at 1.95 to 2.19 Å and half has 6 O (5 at 1.89 to 2.02 and 1 at 2.28 Å).", "The band gap is indirect, from the zone-boundary point k = (0.5, 0.5, 0.5) to a point near k = (0.25, 0.08, 0.5). The least direct gap lies at the zone-boundary point k = (0.5, 0.5, 0.5). Here k is in the reciprocal axes of the conventional cell.", "Without a U, the gap in r²SCAN of a compound with moments on an open d shell can be several times too narrow."]}, "run_times": {"relaxation_and_ground_state": ["r²SCAN single point, 15 runs: from 18 s (24 atoms, 36 k-points, spin-polarised) to 7.1 min (24 atoms, 140 k-points, spin-polarised) on 4 vCPUs, summing to 27 min.", "r²SCAN single point, 9 runs (spin-polarised, light settings): from 10 s (24 atoms, 100 k-points) to 84 s (48 atoms, 48 k-points) on 16 vCPUs, summing to 3.8 min.", "r²SCAN single point, 5 runs (48 atoms, spin-polarised): from 3 s (50 k-points, light settings) to 8 s (192 k-points) on one H100 GPU, summing to 22 s.", "r²SCAN relaxation, 3 runs (spin-polarised): from 35 s (24 atoms, 128 k-points, 7 steps) to 9.1 min (48 atoms, 192 k-points, 3 steps) on 16 vCPUs, summing to 15 min.", "r²SCAN relaxation, 2 runs (24 atoms, spin-polarised): 38 s (48 k-points, 6 steps) and 3.6 min (128 k-points, 7 steps) on 4 vCPUs (AMD EPYC).", "r²SCAN relaxation, 2 runs (48 atoms, spin-polarised): 6 s (75 k-points, 6 steps) and 10 s (36 k-points, 8 steps) on one H100 GPU.", "r²SCAN single point (24 atoms, 100 k-points, spin-polarised, light settings): 2.0 min on 4 vCPUs (Intel Xeon 6975P-C).", "r²SCAN single point with band energies (24 atoms, 140 k-points, bands at 197 k-points, spin-polarised): 8 s on one H100 GPU.", "r²SCAN single point with band energies (24 atoms, 140 k-points, bands at 62 k-points, spin-polarised): 2.9 min on 4 vCPUs (AMD EPYC 9R45).", "Together these used 7.6 vCPU-hours and 46 s of an H100."]}}